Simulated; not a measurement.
{"formula": "Ca2GeSiN4", "space_group": "I-4", "property": "band gap", "method": {"name": "HSE06, without phonons or spin–orbit coupling, but for the values that name the coupling", "program": "dft"}, "caution": "The crystal's structure or ground state is in some doubt; see the notes after the results.", "values": {"band_gap_eV": 5.01, "gap_type": "direct", "valence_top_at": "Γ", "conduction_bottom_at": "Γ", "least_direct_gap_eV": 5.01, "band_gap_with_spin_orbit_eV": 5.01}, "structure": {"cell": {"a": 5.327, "c": 7.068}, "sites": [["Ca", "2a", 0, 0, 0], ["Ca", "2c", 0, 0.5, 0.25], ["Ge", "2b", 0, 0, 0.5], ["Si", "2d", 0, 0.5, 0.75], ["N", "8g", 0.1591, 0.2599, 0.6295]], "relaxed_in": "r²SCAN", "starting_structure": "a calculated one from the Open Quantum Materials Database"}, "ground_state": {"method": "r²SCAN", "program": "dft", "energy_above_hull_meV_per_atom": 16, "band_gap_eV": 4.31, "magnetic_order": "none"}, "notes_on_the_results": {"notes": ["Spin–orbit coupling doesn't change the gap in r²SCAN on this structure, and so is taken not to change HSE06's.", "The remaining notes are on the crystal's structure and ground state.", "The crystal lies 16 meV per atom above another structure of this formula, one from our own calculations in space group Pc."], "on_the_method": {"known_error": "In our tests on crystals other than halides to which it gave 4 to 6 eV, HSE06 missed 14 measured band gaps by 0.4 eV on average, nearly always too narrow, and 28 edges of absorption by as much, either way."}}, "run_times": {"this_property": ["HSE06 single point with band energies (8 atoms, 4×4×4 k-mesh, bands at 2 k-points): 12 s on 16 vCPUs (AMD EPYC).", "r²SCAN+SOC single point with band energies (8 atoms, 108 k-points, with a search for the band edges over many further k-points): 18 s on 16 vCPUs (AMD EPYC).", "Together these used 8.0 vCPU-minutes.", "Of these, the runs added for a study of the band edges with spin–orbit coupling (methods run: r²SCAN+SOC) used 4.8 vCPU-minutes.", "A calculation may also rest on runs that weren't added for it."]}}